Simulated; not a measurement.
{"formula": "La2PBr2", "space_group": "P-3m1", "property": "relaxed structure and formation energy", "method": {"name": "r²SCAN+rVV10", "program": "dft", "known_error": "On layered crystals in our tests, it missed measured formation enthalpies by 0.08 eV per atom and volumes by 1.9% on average. Its competing phases and elements may have used one too. Put on one zero, their energies agreed within 0.13 meV per atom in nine of ten, but about one magnetic run in fifty ended in another state."}, "notes": ["A learned potential took the relaxation's first steps, and DFT finished it. No distortion of lower symmetry was looked for, except any that an order of spins or orbitals brings, so the crystal may be unstable against one.", "The hull is built from a list of measured and predicted phases of these elements, in the same method. Most of those were relaxed by a learned potential and then loosely by DFT, which in a few left the potential's cell as it was.", "The states at the Fermi level are averaged over about 0.1 eV.", "Our list of phases has no other structure of this formula, so none was compared."], "structure": {"cell": {"a": 4.251, "c": 10.044}, "sites": [["La", "2d", "1/3", "2/3", 0.1632], ["P", "1a", 0, 0, 0], ["Br", "2d", "1/3", "2/3", 0.6512]], "relaxed_in": "r²SCAN+rVV10", "before_relaxation": {"source": "a calculated one from the Materials Project", "space_group": "P-3m1", "cell": {"a": 4.27, "c": 10.203}, "sites": [["La", "2d", "1/3", "2/3", 0.1607], ["P", "1a", 0, 0, 0], ["Br", "2d", "1/3", "2/3", 0.6564]]}}, "values": {"formation_energy_eV_per_atom": -2.074, "energy_above_hull_meV_per_atom": 0, "cohesive_energy_eV_per_atom": 5.07, "band_gap_eV": 0.0, "states_at_fermi_level_per_eV_per_atom": 0.33, "unenhanced_sommerfeld_coefficient_mJ_per_K2_per_mol_of_atoms": 0.79, "density_g_per_cm3": 4.95, "volume_Å3_per_atom": 31.43, "magnetic_order": "none", "dimensions_of_bonding": 2, "is_polar": false, "nearest_neighbours_Å": {"La–P": 2.95, "La–Br": 3.08}, "neighbours": {"La": "3 P at 2.95 Å and 3 Br at 3.08 Å [LaP₃Br₃ octahedron]", "P": "6 La at 2.95 Å", "Br": "3 La at 3.08 Å"}, "lowest_mixture_of_other_formulas": [{"formula": "La6P3Br5", "space_group": "C2/m", "share_of_atoms": 0.6, "formation_energy_eV_per_atom": -2.017, "structure_is_by_analogy": true}, {"formula": "LaBr3", "space_group": "P6_3/m", "share_of_atoms": 0.229, "formation_energy_eV_per_atom": -2.301, "structure_is_from": "the Materials Project"}, {"formula": "La6P5Br", "space_group": "C2/m", "share_of_atoms": 0.171, "formation_energy_eV_per_atom": -1.877, "structure_is_from": "Alexandria"}], "energy_above_that_mixture_meV_per_atom": -16}, "notes_on_the_results": {"notes": ["The strongest bonds, judged by their lengths, form layers, and the shortest contact between those is Br–Br at 3.90 Å.", "The formation energy is relative to double hcp La, black P (measured enthalpies start from red P or else from white P, which lies higher) and solid Br₂.", "The relaxed crystal is itself among the listed phases, one from the Materials Project, and the Materials Project or the COD lists a sample in its space group.", "No lower state came from starting with parallel spins."]}, "run_times": {"relaxation_and_ground_state": ["r²SCAN+rVV10 single point, 4 runs (5 atoms): from 6 s (243 k-points, light settings) to 11 s (243 k-points, spin-polarised, light settings) on 4 vCPUs (AMD EPYC), summing to 38 s.", "r²SCAN+rVV10 relaxation (5 atoms, 243 k-points, 6 steps): 14 s on 4 vCPUs (AMD EPYC).", "r²SCAN+rVV10 relaxation (5 atoms, 576 k-points, 4 steps): 11 s on 16 vCPUs (AMD EPYC).", "r²SCAN+rVV10 single point with band energies (5 atoms, 324 k-points, bands at 192 k-points): 8 s on 16 vCPUs (AMD EPYC).", "Together these used 8.5 vCPU-minutes."]}}